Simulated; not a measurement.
{"formula": "TlPO4", "space_group": "Cmcm", "property": "dielectric response", "method": {"name": "r²SCAN perturbation theory, at 0 K", "program": "dft", "known_error": "In our tests against measurements, in r²SCAN, electronic permittivities of main-group and closed-shell compounds were typically 4% too high (65 crystals)."}, "notes": ["In our tests on crystals that have gaps under 1.5 eV and no Pb or Bi, the electronic permittivity was up to 40% off.", "The indices and the reflectance, at normal incidence, hold well below the gap and above the vibrations, and the polarisability is by Clausius and Mossotti's relation. A single permittivity is a mean over directions, and the single index and the reflectance follow from the mean electronic permittivity. The principal indices are listed lowest first, and the birefringence is their spread.", "Tensors have x along a and y in the plane of a and b, and a Born tensor is that of the atom at its site's listed position, with a row for each direction of the field. An element's sites are numbered in the structure's order.", "The listed frequencies are harmonic, at Γ and transverse, with each degenerate set given once. Stability away from Γ wasn't calculated.", "The values leave out spin–orbit coupling.", "The remaining notes are on the crystal's structure and ground state.", "The gap in r²SCAN is typically 20 to 30% too narrow, by our tests."], "caution": "Some of these results are doubtful; see the notes after them.", "structure": {"cell": {"a": 5.441, "b": 8.097, "c": 7.151}, "sites": [["Tl", "4a", 0, 0, 0], ["P", "4c", 0, 0.3546, 0.25], ["O", "8f", 0, 0.2577, 0.0673], ["O", "8g", 0.2335, 0.467, 0.25]], "relaxed_in": "r²SCAN", "starting_structure": "a measured one from the Crystallography Open Database"}, "values": {"static_permittivity": null, "electronic_permittivity": 3.66, "ionic_permittivity": null, "refractive_index": 1.91, "principal_refractive_indices": [1.871, 1.927, 1.944], "birefringence": 0.073, "reflectance_below_the_gap": 0.098, "electronic_polarisability_Å3_per_formula_unit": 8.84, "static_permittivity_tensor": null, "electronic_permittivity_tensor": [[3.5, 0, 0], [0, 3.78, 0], [0, 0, 3.71]], "born_charges_e": [{"site": "Tl", "mean": 3.64, "tensor": [[3.24, 0, 0], [0, 3.64, -0.45], [0, 0.44, 4.03]]}, {"site": "P", "mean": 4.03, "tensor": [[4.61, 0, 0], [0, 4.11, 0], [0, 0, 3.36]]}, {"site": "O1", "mean": -1.77, "tensor": [[-1.1, 0, 0], [0, -2.26, -1.05], [0, -0.77, -1.96]]}, {"site": "O2", "mean": -2.06, "tensor": [[-2.83, -0.98, 0], [-1.1, -1.61, 0], [0, 0, -1.73]]}], "infrared_active_frequencies_cm-1": [40, 89, 137, 158, 193, 245, 347, 431, 499, 520, 613, 910, 930, 1016, 1069], "permittivity_that_each_adds": null, "other_optical_frequencies_cm-1": [41, 143, 148, 184, 199, 209, 249, 364, 392, 431, 446, 506, 522, 637, 885, 916, 987, 1090], "highest_polar_longitudinal_frequency_cm-1": 1139}, "ground_state": {"method": "r²SCAN", "program": "dft", "energy_above_hull_meV_per_atom": 0, "magnetic_order": "none"}, "notes_on_the_results": {"notes": ["The static permittivity is too unsure to count as a result. It rests on a polar vibration so soft, at 40 cm⁻¹, that a small error in the forces would change it by more than a fifth. As calculated, the static permittivity would be 31.6 along a, 7.53 along b and 10.1 along c, with a mean of 16.4. The polar vibrations' mean frequency, weighted by what each adds and taken over inverse squares, is only roughly 51 cm⁻¹.", "The lowest optical vibration's kinetic energy is 87% O, and the highest one's 58% O and 42% P.", "The structure's symmetry forbids piezoelectricity."]}, "run_times": {"this_property": ["r²SCAN DFPT Γ-point phonons, permittivity and Born charges with their ground state (12 atoms, 96 k-points, further k-points of its own for the field's response): 84 s on 4 vCPUs (AMD EPYC)."]}}